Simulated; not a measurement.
{"material": "amorphous Sn₇₄Zn₂₆ oxide", "nominal_atomic_percent": {"O": 63.5, "Sn": 27.01, "Zn": 9.49}, "how_its_cells_were_made": "The learned potential PET-MAD-S 1.6 cooled 6 melts of about 100 atoms (starting temperature 3200 to 3800 K) at 71 to 85 K/ps, with its pressure corrected to DFT's, to 45% of their starting temperature, and then to 300 K in a few ps. VASP, in r²SCAN+rVV10 without spin, then relaxed each glass's atoms and volume at 0 K. Springs kept the hot anions from pairing. So fast a quench leaves more disorder than a real glass has, and the composition may really crystallise or unmix.", "cell": "Number 2 of 6. One cell's values scatter about the glass's.", "atoms_in_the_cell": {"O": 64, "Sn": 27, "Zn": 10}, "structure": {"method": "A learned potential's quench, last relaxed in r²SCAN+rVV10 by our DFT code.", "cubic_cell_side_angstrom": 10.912, "positions_angstrom": {"O": [[7.52, 7.92, 1.32], [2.42, 3.16, 0.71], [9.99, 3.08, 8.31], [4.54, 7.98, 0.88], [8.92, 5.61, 9.41], [4.86, 2.55, 0.23], [4.02, 0.93, 8.84], [0.56, 4.8, 2.59], [0.79, 10.58, 4.78], [6.26, 6.19, 10.16], [5.45, 4.69, 5.32], [4.96, 2.76, 3.22], [0.25, 4.96, 10.45], [5.99, 6.57, 3.36], [3.18, 8.66, 3.78], [1.32, 0.25, 10.37], [3.9, 4.13, 9.07], [5.9, 9.04, 5.19], [2.53, 4.74, 6.52], [5.21, 4.88, 1.11], [10.23, 1.61, 5.62], [2.56, 5.96, 0.52], [9.45, 9.74, 0.36], [4.12, 2.38, 6.35], [9.44, 6.32, 3.72], [9.75, 6.74, 1.02], [8.54, 9.67, 3.06], [7.81, 4.3, 4.09], [3.93, 6.95, 5.95], [0.33, 8.31, 2.59], [8.18, 7.57, 5.29], [2.35, 9.05, 1.06], [2.12, 8.69, 6.44], [9.67, 10.87, 8.36], [4.24, 10.82, 0.29], [7.51, 2.61, 6.39], [2.13, 2.53, 4.23], [8.47, 5.34, 6.63], [9.98, 2.44, 3.12], [7.76, 1.01, 1.69], [6.14, 4.51, 8.08], [8.28, 10.41, 5.98], [3.94, 8.71, 9.02], [0.27, 0.36, 2.1], [1.05, 0.57, 7.44], [1.11, 6.63, 4.97], [3.06, 5.12, 3.26], [0.13, 6.49, 7.5], [6.9, 10.14, 10.3], [7.32, 3.12, 10.16], [0.76, 7.93, 10.48], [1.8, 2.59, 9.2], [6.04, 1.03, 4.78], [10.49, 4.43, 5.2], [6.28, 6.99, 6.94], [8.3, 8.09, 8.32], [6.13, 10.25, 7.66], [3.22, 0.48, 2.87], [8.69, 4.13, 1.29], [5.86, 9.95, 2.48], [10.06, 2.06, 10.66], [2.46, 6.37, 8.89], [10.45, 8.64, 5.71], [3.57, 10.87, 5.76]], "Sn": [[3.95, 9.73, 2.07], [0.57, 1.39, 3.85], [4.01, 8.96, 5.68], [9.34, 3.3, 6.42], [1.21, 8.64, 4.46], [2.09, 6.68, 6.9], [0.52, 9.78, 0.79], [7.36, 6.18, 8.38], [10.34, 10.62, 6.4], [2.91, 7.76, 10.41], [4.42, 4.22, 6.99], [4.01, 1.44, 4.46], [0.68, 6.22, 1.24], [5.11, 10.25, 9.4], [9.25, 3.85, 10.29], [0.12, 1.38, 9.02], [7.49, 10.0, 1.3], [9.55, 4.37, 3.05], [3.8, 3.78, 2.03], [5.65, 4.2, 10.06], [5.98, 6.71, 1.3], [10.02, 6.56, 5.75], [7.02, 5.93, 5.08], [3.06, 1.46, 10.55], [2.1, 4.49, 9.87], [7.27, 8.79, 6.67], [9.19, 7.87, 2.55]], "Zn": [[9.63, 1.44, 1.49], [6.85, 0.87, 6.64], [2.89, 1.04, 7.25], [4.26, 6.14, 4.23], [10.5, 6.76, 9.34], [6.97, 10.35, 4.13], [8.67, 9.64, 9.45], [6.6, 2.05, 0.76], [1.59, 4.53, 4.5], [6.58, 2.91, 4.56]]}}, "density": {"method": "The volume that VASP's r²SCAN+rVV10 gave after the learned potential's quench.", "known_error": "It was 4% from the measured density (root mean square) in 45 oxide glasses and dense films.", "g_per_cm3": 6.24}, "thermal_conductivity": {"method": "Calculated by the harmonic theory of Allen and Feldman, in r²SCAN+rVV10 without spin, by our plane-wave PAW DFT code. That relaxed the cell's atoms again at its volume, to 0.003 eV/Å, and found its force constants by perturbation theory, at 500 eV and Γ. They were interpolated to 4×4×4 wavevectors, with the long-ranged forces of the Born charges. A mode's diffusivity sums its couplings to the others by the heat flux, and we gave that sum's delta function a Gaussian's standard deviation of 1 meV, which is four spacings of the lower half of the modes. The modes have Bose–Einstein statistics, and the structure is frozen at every temperature. Anharmonicity, the long free paths of sound waves, any electrons' heat and a film's interfaces are left out.", "known_error": "It usually reads low, and it failed its check on films. For about 55 bulk oxide glasses at room temperature, it gave a median 0.8 of the measured value, and 0.65 to 1.1 for eight in ten. About a quarter of those were measured as diffusivities, which we multiplied by our own heat capacities. For 19 oxide and nitride films the median was 0.8 too, but that range was 0.5 to 1.6, and it predicted the changes between one laboratory's films no better than assuming none. In–Zn and In–Ga–Zn oxides read 0.45 to 0.75, and no oxide of Hf or Zr could be checked. Other temperatures are nearly unchecked, and the cold values can be much lower still, as Si₃N₄'s was at 100 K.", "at_300_k_w_per_m_k": 0.767, "along_x_y_and_z_at_300_k_w_per_m_k": [0.744, 0.804, 0.753], "by_temperature_w_per_m_k": {"100 K": 0.428, "150 K": 0.564, "200 K": 0.657, "250 K": 0.722, "300 K": 0.767, "400 K": 0.823, "500 K": 0.853, "600 K": 0.871}}, "dielectric_response": {"method": "Perturbation theory in r²SCAN+rVV10 by our DFT code, on a shifted 2×2×2 mesh, with the ions' part from the harmonic modes at Γ. One soft mode can dominate that part in a cell.", "known_error": "These weren't themselves checked against measurements. In 356 oxide cells both constants were a median 2% above those of a method in VASP, whose static constant erred by about 25% against measured oxides. That one was 1.6 to 1.8 times too high for five of nine films with much La or Zr, and only 0.4 to 0.6 of the four highest measured constants, those of Nb₂O₅, SrTa₂O₆, LaLuO₃ and a bismuth borate.", "electronic_dielectric_constant": 4.2, "static_dielectric_constant": 16.1, "mean_born_charges_e": {"O": -2.05, "Sn": 4.03, "Zn": 2.22}}, "run_times": ["r²SCAN+rVV10 relaxation, perturbation theory with a field and Allen–Feldman sums in our DFT code (101 atoms): 696 s on 16 vCPUs (AMD EPYC)."]}